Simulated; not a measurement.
{"formula": "RbKMnF6", "space_group": "F-43m", "property": "magnetic ground state among collinear orders", "method": {"name": "r²SCAN+U (U = 1.7 eV on Mn)", "program": "dft", "known_error": "On oxides and halides with a U in our tests, it told rightly whether a magnet has a net moment or is an antiferromagnet in 158 of 184, missed measured ordered moments by 0.3 μB on average, and gave an order to 10 of 11 that really have none. Its competing phases and elements may have used any of our builds. Put on one zero, their energies agreed within 0.13 meV per atom in nine of ten, but about one magnetic run in fifty ended in another state."}, "notes": ["The moments are spins alone, and a site's is that within a sphere whose radius is about 0.4 of its atom's shortest bond.", "In our tests on five chlorides and bromides, the gap in r²SCAN with a U was up to 1.5 eV too narrow. We have tested no fluoride, whose gap may be several eV too narrow."], "caution": "Some of these results are doubtful; see the notes after them.", "values": {"magnetic_order": "ferromagnetic", "kind_of_order_is_decided_in_this_method": false, "net_moment_μB_per_formula_unit": 3.0, "magnetisation_T": 0.24, "site_moments_μB": {"Mn": 2.5}, "list_of_orders": [{"order": "spins opposed in 2/3 of the Mn–Mn pairs at 5.88 Å", "energy_meV_per_magnetic_atom": -0.3}, {"order": "spins opposed in half of the Mn–Mn pairs at 5.88 Å", "energy_meV_per_magnetic_atom": -0.2}, {"order": "parallel spins", "energy_meV_per_magnetic_atom": 0}, {"order": "no moments", "energy_meV_per_magnetic_atom": 3937}]}, "structure": {"cell": {"a": 8.319}, "sites": [["Rb", "4a", 0, 0, 0], ["K", "4b", 0.5, 0.5, 0.5], ["Mn", "4c", 0.25, 0.25, 0.25], ["F", "24g", 0.0322, 0.25, 0.25]], "relaxed_in": "r²SCAN+U (U = 1.7 eV on Mn)", "starting_structure": "a calculated one from the Materials Project"}, "ground_state": {"method": "r²SCAN+U", "program": "dft", "energy_above_hull_meV_per_atom": 7}, "notes_on_the_results": {"notes": ["By their coarse meshes of k-points, the list's energies can be several meV off.", "The lowest orders that were compared lie within 1 meV per magnetic atom of each other, so in this method the crystal would order only below about 10 K, if at all, unless other pairs of spins couple more strongly.", "The magnetic order is undecided, since the lowest states are too close to rank with confidence. One of them has opposed spins and no net moment, and the values are for another.", "No state is clearly lower than this one, of those found from four collinear starts. The list's distances and energies, per Mn, are from rougher runs with fewer k-points, on the structure relaxed from parallel spins. With the full k-points, and relaxed only where that promised a gain, the best other state lies 0.3 meV per Mn lower. That is so slight that parallel spins are shown by convention. The gap depends on the order: in r²SCAN+U and on the same k-points, another state, with opposed spins and no net moment, has a gap that is 0.07 eV wider. In the rougher runs, an opposed order at −0.2 meV per Mn has a gap in r²SCAN+U that is 0.13 eV wider than parallel spins'. In the list, the state at +3937 is a metal."]}}